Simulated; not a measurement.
{"title": "The residual resistivity of TiAl (L10) with vacancies on sites of Ti, 2.9 for each 100 of all its sites, which is 6% of its Ti sites", "composition, at.%": {"Ti": 48.5, "Al": 51.5}, "the perfect crystal": "TiAl (L10), P4/mmm (123)", "series": ["The residual resistivity of TiAl (L10) with vacancies on sites of Ti", "The residual resistivity of TiAl (L10) with defects, about 3 for each 100 of all the crystal's sites", "The residual resistivity of aluminides with vacancies on sites of the other element, about 3 for each 100 of all the crystal's sites"], "method": "The Kubo–Greenwood formula, summed by our own script on the levels and velocities of plane-wave PAW DFT in VASP 6.6.1, in r²SCAN, PBEsol and LDA, all on structures that PBEsol relaxed at 400 eV on 2×2×2 k-points. Each method has one self-consistent run on each cell, on 8 other inequivalent k-points, at 400 eV, with a Gaussian smearing of 0.1 eV and the PBE PAW datasets Al and Ti_pv. The runs have no spin, and no moments were tried. A periodic cell conducts perfectly by itself, so each one's conductivity, as a mean over directions, was summed with an added scattering rate η of 0.1 to 0.5 eV (a Lorentzian's half width), and fitted to 1/(ρ + aη) + cη. The result is the cells' mean ρ, and the extrapolation is our own. The atoms are at rest, so it leaves out phonons, as well as grain boundaries, surfaces, spin–orbit coupling and localisation beyond the cell.", "structures found by": "Three supercells of different shapes each had 102 Ti and 102 Al sites. In each, 6 random Ti atoms were taken out. Each cell was shaken and relaxed on the learned potential PET-MAD, and PBEsol then relaxed its atoms and its cell. The disorder is frozen in, and wasn't annealed. We didn't calculate whether the crystal would hold so much, or would hold it in this form, so a real film may instead have other defects, clusters or a second phase.", "our tests": "We compared about 680 of our results with about 3 defects for each 100 sites, in PBEsol, with the dilute limit by another method and program, which they needn't match exactly. In hosts with ample carriers, about 530 defects with no spin gave a median of 0.99 times that limit, with four fifths between 0.78 and 1.22 times, and all between 0.3 and 2.5. Another 70 weak scatterers, whose limit is under 5 µΩ·cm, gave 0.8 to 2.3 times, and 34 that were run with spin 0.2 to 1.9. In semimetals and other hosts with few carriers, 46 gave 0.1 to 3.3 times. That leaves out the cases that we call unresolved and ten whose guests lay in another place, and no larger amount was compared. The functionals share these errors, so their spread is no bound on them.", "lab check": "This method narrowly passed its lab check on crystals. r²SCAN (or PBEsol, for three with moments) was off by a factor of 1.32 on average, where our limit for passing is 1.35, against the measured residual resistivities of 21 crystals with 2 to 26% of vacancies or solutes. It gave 0.6 to 1.3 times the measured value, but 3.5 times for one nitride whose perfect crystal is unstable. It put in the right order all ten pairs that differ only in amount, and whose measured values differ by over 20%. None had interstitials or exchanged atoms, and none was of NiAl, TiN, Ru, Mo, Rh or Ir.", "doubts": ["These cells have no spin, though r²SCAN gives their host or guest moments in some of our other runs. So r²SCAN's value may not be for its own lowest state."], "results": {"r²SCAN": {"the residual resistivity, in µΩ·cm": 46.8, "the same from each cell alone, µΩ·cm": [49.5, 46.2, 44.7], "the same from η of 0.2 to 0.6 eV, µΩ·cm": 51.9, "the same for the perfect crystal, which should give zero, µΩ·cm": 2.1, "states at the Fermi level, per eV and atom": 0.79, "the perfect crystal's states there": 0.75}, "PBEsol": {"the residual resistivity, in µΩ·cm": 45.5, "the same from each cell alone, µΩ·cm": [47.9, 45.6, 43.1], "the same from η of 0.2 to 0.6 eV, µΩ·cm": 50.7, "the same for the perfect crystal, which should give zero, µΩ·cm": 2.7, "states at the Fermi level, per eV and atom": 0.92, "the perfect crystal's states there": 0.89}, "LDA": {"the residual resistivity, in µΩ·cm": 45.9, "the same from each cell alone, µΩ·cm": [48.1, 46.0, 43.7], "the same from η of 0.2 to 0.6 eV, µΩ·cm": 51.1, "the same for the perfect crystal, which should give zero, µΩ·cm": 2.8, "states at the Fermi level, per eV and atom": 0.93, "the perfect crystal's states there": 0.91}}, "the methods' range, as % of their mean": 3, "the resistivity over the number of defects for each 100 of all the sites, µΩ·cm": {"r²SCAN": 16, "PBEsol": 15, "LDA": 16}, "the relaxed cells, in PBEsol": {"density, g/cm³": 3.82, "the perfect crystal's density, g/cm³": 3.94, "swelling over the perfect crystal with as many sites, % by volume (unsure by 0.5 points or more)": -0.8, "the largest principal strain of any cell against the perfect crystal, at equal volumes, % (unsure by up to 2 points)": 0.7, "rms move of the atoms from their sites, Å": 0.03, "shortest and typical distance from an atom of the first element to the nearest of the second, Å": {"Ti–Ti": [2.74, 2.78], "Ti–Al": [2.73, 2.79], "Al–Al": [2.73, 2.78]}}, "the first cell": {"vectors, Å": [[0.01, 11.16, -8.039], [-13.955, -2.801, -4.018], [-5.576, 8.365, 12.059]], "atoms, Å": [["Al", -16.73, 13.93, -4.02], ["Al", -16.74, 5.57, 0.01], ["Al", -16.73, 5.57, 4.02], ["Al", -16.72, 5.57, 8.03], ["Al", -16.73, 8.36, 0.01], ["Al", -16.74, 8.37, 4.03], ["Al", -16.73, 11.14, -4.03], ["Al", -16.74, 11.14, 0.0], ["Al", -16.73, 11.17, 4.05], ["Al", -16.73, 13.94, -0.01], ["Al", -13.97, 0.01, -4.03], ["Al", -13.95, 11.14, -8.03], ["Al", -13.95, 2.8, -4.03], ["Al", -13.94, 2.77, 0.01], ["Al", -13.92, 13.92, -4.03], ["Al", -13.94, 5.57, -8.02], ["Al", -13.94, 5.57, -4.03], ["Al", -13.93, 5.56, 0.01], ["Al", -13.93, 5.56, 4.02], ["Al", -13.94, 5.57, 8.03], ["Al", -13.94, 8.35, -8.03], ["Al", -13.95, 8.34, -4.03], ["Al", -13.96, 8.36, 0.01], ["Al", -13.93, 8.37, 4.03], ["Al", -13.93, 8.36, 8.03], ["Al", -13.94, 11.13, -4.03], ["Al", -13.95, 11.15, 0.0], ["Al", -13.95, 11.15, 4.04], ["Al", -13.93, 13.94, -0.01], ["Al", -13.95, 13.94, 4.03], ["Al", -11.16, 0.01, -4.03], ["Al", -11.15, 11.14, -8.03], ["Al", -11.16, 2.8, -4.04], ["Al", -11.15, 2.77, 0.01], ["Al", -11.13, 13.93, -4.02], ["Al", -11.16, 5.58, -8.01], ["Al", -11.16, 5.57, -4.04], ["Al", -11.15, 5.57, 0.01], ["Al", -11.12, 5.56, 4.03], ["Al", -11.15, 5.57, 8.02], ["Al", -11.16, 8.36, -8.03], ["Al", -11.16, 8.36, -4.03], ["Al", -11.14, 8.35, 0.0], ["Al", -11.14, 8.36, 4.04], ["Al", -11.16, 8.36, 8.02], ["Al", -11.16, 11.15, -4.03], ["Al", -11.15, 11.17, 0.0], ["Al", -11.16, 11.15, 4.03], ["Al", -11.15, 13.94, 0.0], ["Al", -11.16, 13.93, 4.03], ["Al", -8.39, 0.01, 0.01], ["Al", -8.37, 2.79, -4.04], ["Al", -8.36, 2.78, 0.0], ["Al", -8.37, 2.81, 4.02], ["Al", -8.37, 5.58, -4.03], ["Al", -8.34, 5.58, 0.0], ["Al", -8.37, 5.56, 4.03], ["Al", -8.39, 5.58, 8.03], ["Al", -8.37, 8.36, -8.02], ["Al", -8.37, 8.37, -4.02], ["Al", -8.36, 8.36, 0.0], ["Al", -8.37, 8.35, 4.03], ["Al", -8.38, 8.36, 8.02], ["Al", -8.38, 11.18, -4.02], ["Al", -8.36, 11.16, -0.01], ["Al", -8.38, 11.14, 4.03], ["Al", -8.38, 11.16, 8.03], ["Al", -8.38, 13.94, 0.0], ["Al", -8.37, 13.92, 4.03], ["Al", -8.36, 16.73, 4.02], ["Al", -5.59, 0.0, 0.01], ["Al", -5.58, 2.78, -4.03], ["Al", -5.58, 2.8, 0.0], ["Al", -5.6, 2.79, 4.02], ["Al", -5.57, 5.57, -4.03], ["Al", -5.56, 5.57, -0.01], ["Al", -5.6, 5.57, 4.02], ["Al", -5.59, 5.58, 8.03], ["Al", -5.58, 8.37, -8.03], ["Al", -5.57, 8.36, -4.02], ["Al", -5.56, 8.36, 0.0], ["Al", -5.59, 8.35, 4.03], ["Al", -5.59, 8.37, 8.04], ["Al", -5.57, 11.17, -4.02], ["Al", -5.58, 11.15, 0.0], ["Al", -5.59, 11.15, 4.03], ["Al", -5.59, 11.17, 8.04], ["Al", -5.58, 13.94, -0.01], ["Al", -5.57, 13.95, 4.02], ["Al", -5.56, 16.73, 4.02], ["Al", -2.79, 0.0, 0.0], ["Al", -2.8, 2.8, 0.0], ["Al", -2.79, 13.95, -4.01], ["Al", -2.79, 5.57, -4.03], ["Al", -2.8, 5.58, 0.0], ["Al", -2.8, 5.57, 4.03], ["Al", -2.77, 8.36, -4.02], ["Al", -2.77, 8.36, 0.0], ["Al", -2.77, 11.15, -4.02], ["Al", -2.77, 11.14, 0.0], ["Al", -0.01, 0.01, -0.01], ["Al", -13.96, 2.8, -8.01], ["Ti", -15.32, 4.18, 6.02], ["Ti", -15.35, 6.98, 2.03], ["Ti", -15.35, 6.97, 6.01], ["Ti", -9.78, 9.76, -10.02], ["Ti", -15.34, 9.78, 2.06], ["Ti", -15.32, 9.8, 6.04], ["Ti", -15.36, 12.54, -2.0], ["Ti", -15.35, 12.54, 1.97], ["Ti", -15.32, 15.31, 2.03], ["Ti", -12.56, 1.36, -1.96], ["Ti", -12.56, 12.48, -6.05], ["Ti", -12.55, 4.17, -2.07], ["Ti", -12.51, 4.15, 2.06], ["Ti", -12.49, 15.32, -2.02], ["Ti", -12.55, 7.01, -6.03], ["Ti", -12.54, 6.99, -2.0], ["Ti", -12.57, 6.95, 1.99], ["Ti", -12.54, 6.96, 6.02], ["Ti", -6.99, 9.76, -10.03], ["Ti", -12.56, 9.75, -1.97], ["Ti", -12.53, 9.75, 2.02], ["Ti", -12.5, 9.77, 6.02], ["Ti", -6.96, 1.4, -2.0], ["Ti", -12.54, 12.52, -2.04], ["Ti", -12.59, 12.55, 2.05], ["Ti", -7.02, 4.17, -6.02], ["Ti", -12.52, 15.34, 1.98], ["Ti", -6.97, 6.98, -6.02], ["Ti", -9.76, 1.4, -2.07], ["Ti", -9.75, 12.56, -5.99], ["Ti", -9.75, 4.18, -1.94], ["Ti", -9.69, 4.19, 1.96], ["Ti", -9.76, 6.93, -6.02], ["Ti", -9.75, 6.95, -2.05], ["Ti", -9.75, 6.97, 2.06], ["Ti", -9.77, 6.97, 6.04], ["Ti", -9.77, 6.96, 10.01], ["Ti", -9.81, 9.75, -6.03], ["Ti", -9.78, 9.77, -2.03], ["Ti", -9.76, 9.75, 1.98], ["Ti", -4.18, 1.38, -1.98], ["Ti", -9.76, 12.6, -2.0], ["Ti", -9.77, 12.54, 2.01], ["Ti", -9.78, 12.48, 6.02], ["Ti", -9.76, 15.34, 2.05], ["Ti", -4.15, 6.96, -6.02], ["Ti", -6.96, 1.45, 2.0], ["Ti", -7.01, 4.18, -2.07], ["Ti", -7.04, 15.33, -1.97], ["Ti", -6.94, 6.96, -1.98], ["Ti", -6.95, 6.92, 1.99], ["Ti", -6.98, 6.95, 6.01], ["Ti", -6.96, 6.98, 10.07], ["Ti", -6.98, 9.78, -6.02], ["Ti", -6.98, 9.76, -2.03], ["Ti", -6.99, 9.74, 2.04], ["Ti", -7.02, 9.77, 6.04], ["Ti", -7.0, 9.78, 10.01], ["Ti", -6.97, 12.57, -2.03], ["Ti", -6.95, 12.54, 2.01], ["Ti", -6.98, 12.56, 6.05], ["Ti", -1.4, 4.24, -1.99], ["Ti", -6.98, 15.34, 1.99], ["Ti", -6.95, 15.34, 6.0], ["Ti", -1.39, 9.74, -6.02], ["Ti", -4.18, 1.4, 2.0], ["Ti", -4.2, 4.17, -2.02], ["Ti", -4.25, 4.18, 2.03], ["Ti", -4.23, 4.18, 6.01], ["Ti", -4.1, 6.97, -2.03], ["Ti", -4.16, 6.96, 2.0], ["Ti", -4.16, 6.99, 6.06], ["Ti", -18.13, 4.17, 6.01], ["Ti", -4.19, 9.77, -6.03], ["Ti", -4.18, 9.75, -2.02], ["Ti", -4.2, 9.76, 2.03], ["Ti", -4.2, 9.77, 6.03], ["Ti", -18.14, 6.96, 6.04], ["Ti", -4.15, 12.54, -2.0], ["Ti", -4.17, 12.55, 2.01], ["Ti", -18.13, 9.75, 2.01], ["Ti", -12.56, 1.4, -6.04], ["Ti", -4.18, 15.34, 1.99], ["Ti", -18.13, 12.55, 2.06], ["Ti", -12.54, 7.0, -10.04], ["Ti", -1.36, 12.56, -5.99], ["Ti", -15.38, 1.4, -2.05], ["Ti", -15.35, 12.53, -6.02], ["Ti", -15.33, 4.17, -1.95], ["Ti", -15.32, 4.17, 2.0], ["Ti", -15.34, 6.91, -6.03], ["Ti", -15.35, 6.94, -2.03], ["Ti", -15.29, 9.74, -6.03], ["Ti", -15.32, 9.74, -2.05], ["Ti", -12.56, -1.4, -2.06], ["Ti", -12.55, 4.19, -6.02]]}, "run_times": ["relaxations with the learned potential PET-MAD, and not DFT, 4 runs (198 to 204 atoms): 40 to 51 s each on 4 vCPUs (AMD EPYC).", "PBEsol relaxation, in VASP, 4 runs (198 to 204 atoms): 666 to 3,812 s each on 32 vCPUs (AMD EPYC).", "r²SCAN single point with optical matrix elements, in VASP, 6 runs (198 to 204 atoms): 2,502 to 5,629 s each on 32 vCPUs (AMD EPYC, Intel Xeon).", "PBEsol single point with optical matrix elements, in VASP, 6 runs (198 to 204 atoms): 1,374 to 3,471 s each on 32 vCPUs (AMD EPYC, Intel Xeon).", "LDA single point with optical matrix elements, in VASP, 6 runs (198 to 204 atoms): 1,357 to 3,644 s each on 32 vCPUs (AMD EPYC, Intel Xeon)."]}